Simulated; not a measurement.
{"formula": "ZnS", "space_group": "F-43m", "property": "relaxed structure and ground state", "method": {"name": "r²SCAN+D3", "program": "dft", "in_general": "The crystal is relaxed with density functional theory in a plane-wave PAW code, using r²SCAN+D3, with spin. That is r²SCAN, a meta-GGA functional, with the D3(BJ) correction for dispersion forces. DFT starts from a learned potential's guess (PET-MAD or PET-OMat) where that lies near the starting structure, and from the starting structure too where the guess goes far. A few collinear magnetic orders are tried wherever a moment survives, and the relaxation keeps the starting symmetry unless such an order lowers it. All this is at 0 K, for perfectly ordered crystals, without zero-point energy, spin–orbit coupling or a Hubbard U. D3 adds an attraction between pairs of atoms, whose strength goes by their elements and their numbers of neighbours. It is used with Becke–Johnson damping and without its three-body term. D4 has one, but its pair terms differ too, since they depend on charges and have other fitted numbers. In the binding between layers, chains or molecules, that difference outweighed the triples in about half of 38 crystals that we compared. For some elements the pairs' strength can change abruptly with the number of neighbours, which put steps of up to 75 meV per atom in the energies of their measured crystals as we scaled the cells. Such steps turned up with Cr, Mn, Fe, Co, Ni, Ge, Mo, Tc, Ru, Pd, In, Sn, W, Re, Tl and Pb, though seldom with some of them."}, "values": {"volume_Å3_per_atom": 19.27, "density_g_per_cm3": 4.2, "formation_energy_eV_per_atom": -0.974, "band_gap_eV": 2.77, "least_direct_gap_eV": 2.77, "magnetic_order": "none"}, "structure": {"cell": {"a": 5.362}, "sites": [["Zn", "4a", 0, 0, 0], ["S", "4c", 0.25, 0.25, 0.25]], "relaxed_in": "r²SCAN+D3", "starting_structure": "a measured one from the Crystallography Open Database", "before_relaxation": {"space_group": "F-43m", "cell": {"a": 5.409}, "sites": [["Zn", "4a", 0, 0, 0], ["S", "4c", 0.25, 0.25, 0.25]]}}, "measured": ["Measured at an unlisted temperature: a = 5.409 Å (Skinner, American Mineralogist 46, 1399, 1961; COD 9000107). The relaxed volume is 2.6% smaller."], "notes_on_the_results": {"notes": ["Relaxed ZnS: space group F-43m, 2 atoms in the primitive cell, 19.27 Å³ per atom, 4.20 g/cm³", "Neighbours: Zn has 4 S at 2.32 Å [ZnS₄ tetrahedron]. S has 4 Zn at 2.32 Å. The shortest Zn–Zn distance is 3.79 Å.", "Formation energy: −0.974 eV per atom, from hcp Zn (space group P6_3/mmc) and orthorhombic S₈ (space group Fddd).", "Magnetism: no moments survive from a start with parallel spins.", "Band gap (r²SCAN+D3): 2.77 eV, direct, at Γ."]}, "run_times": {"this_calculation": ["r²SCAN+D3 single point, 2 runs (2 atoms): 6 s (1,024 k-points) and 7 s (6×6×6 k-mesh, spin-polarised) on 4 vCPUs (Intel Xeon).", "r²SCAN+D3 relaxation (2 atoms, 6×6×6 k-mesh, 4 steps): 9 s on 4 vCPUs (Intel Xeon).", "r²SCAN+D3 single point with band energies, 2 runs (2 atoms, 6×6×6 k-mesh): 3 s (bands at 2 k-points) and 4 s (bands at 68 k-points) on 4 vCPUs (Intel Xeon).", "s-dftd3, D3 dispersion energies at several volumes (2 atoms): 1 s on 4 vCPUs (AMD EPYC).", "Together these used 2.0 vCPU-minutes."]}}